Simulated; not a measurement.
{"formula": "FrAuSiS3", "space_group": "C2/m", "property": "lattice thermal conductivity", "of": {"temperature_K": 600}, "method": {"name": "the phonons' Boltzmann equation with three-phonon, four-phonon and isotope scattering, and wave-like tunnelling between branches, on forces from r²SCAN+rVV10", "program": "The DFT code, phono3py 4.13 and FourPhonon 1.3, with our own scripts for the force constants", "known_error": "In our test of r²SCAN near 300 K on 7 crystals with such strongly damped phonons, it was typically a factor of 1.4 from the measured value, and mostly too low."}, "notes": ["The crystal is taken as perfectly ordered, and any mixing of its elements on one kind of site, as in a solid solution, would usually lower the conductivity, and greatly if their masses differ widely.", "The conductivity is a mean over directions, for the perfect lattice as it is at 0 K, whether or not that survives to this temperature.", "The force constants were fitted to the forces in 118 randomly displaced supercells, with Born charges found by perturbation theory with r²SCAN.", "The strongest bonds set the cubic forces' share, which says little of a loosely held atom.", "The carriers' medians are weighted by the heat that each mode carries, and that of the free path needn't be the product of the other two. These medians follow whichever modes still carry the heat, so more scattering can raise them.", "Branches are counted from the lowest at each wavevector.", "The phonons' mesh has 810 wavevectors, and a listed mode's share of the heat is that of all its equivalent wavevectors together. The modes nearest Γ also stand for the longer waves that the mesh misses, so their shares, and those of the lowest frequencies, depend on the mesh. The four-phonon rates are sampled at random, so the lifetime and share of a mode that is scattered mostly that way can be far off.", "Tunnelling between branches is in the conductivity, and is left out of the shares of the heat and of the medians.", "An element's sites are numbered in the order in which the structure lists them.", "Fr is taken as one isotope, and the defects that radioactive decay leaves in a real crystal, which lower its conductivity, are left out.", "Wavevectors q are in the reciprocal axes of the conventional cell.", "The vibrations are calculated without spin–orbit coupling, which can shift them with such heavy atoms.", "The remaining notes are on the crystal's structure and ground state.", "Nearly all the compounds of Fr from which the hull is built are copies of like elements' compounds, so a missing competing phase is likelier than usual.", "The gap in r²SCAN+rVV10 is typically 20 to 30% too narrow, by our tests."], "caution": "Some of these results are doubtful; see the notes after them.", "values": {"conductivity_W_per_m_K": 0.42, "conductivity_by_axis_W_per_m_K": {"a": 0.37, "b": 0.37, "c": 0.58}, "principal_conductivities_W_per_m_K": [0.29, 0.37, 0.58], "isotopically_pure_conductivity_W_per_m_K": 0.42, "conductivity_in_100_nm_grains_W_per_m_K": 0.39, "conductivity_by_axis_within_one_100_nm_grain_W_per_m_K": {"a": 0.34, "b": 0.34, "c": 0.55}, "frequency_below_which_heat_is_carried_in_100_nm_grains_cm-1": {"50%": 27, "90%": 349}, "percent_of_heat_by_the_lowest_three_branches_in_100_nm_grains": 53, "lattice_thermal_diffusivity_mm2_per_s": 0.3, "isochoric_heat_capacity_MJ_per_m3_K": 1.4, "heat_carriers": {"median_free_path_nm": 3.9, "median_speed_km_per_s": 1.2, "median_lifetime_ps": 3.7, "percent_of_heat_capacity_that_carries_half_the_heat": 2.0}, "frequency_below_which_heat_is_carried_cm-1": {"50%": 24, "90%": 277}, "percent_of_heat_by_frequency_cm-1": {"0 to 50": 70, "50 to 100": 8, "100 to 150": 5, "150 to 200": 4, "200 to 250": 0, "250 to 300": 3, "300 to 350": 0, "350 to 400": 0, "400 to 450": 0, "450 to 500": 5, "over 500": 4}, "percent_of_heat_by_branch": {"1": 19, "2": 22, "3": 16, "4": 2, "5": 3, "6": 3, "7 to 36": 34}, "modes_that_carry_the_most_heat": [{"branch": 3, "at": "q = (0, 1/9, 0)", "equivalent_wavevectors": 2, "frequency_cm-1": 13, "speed_km_per_s": 2.4, "lifetime_ps": 23, "percent_of_heat": 2.3}, {"branch": 3, "at": "q = (0, 1/9, 1/9)", "equivalent_wavevectors": 4, "frequency_cm-1": 15, "speed_km_per_s": 2.0, "lifetime_ps": 13, "percent_of_heat": 1.6}, {"branch": 3, "at": "q = (0, 0, 1/9)", "equivalent_wavevectors": 2, "frequency_cm-1": 13, "speed_km_per_s": 2.4, "lifetime_ps": 15, "percent_of_heat": 1.6}, {"branch": 3, "at": "q = (1/5, 1/9, 0)", "equivalent_wavevectors": 4, "frequency_cm-1": 16, "speed_km_per_s": 2.1, "lifetime_ps": 10, "percent_of_heat": 1.4}, {"branch": 2, "at": "q = (0, 0, 1/9)", "equivalent_wavevectors": 2, "frequency_cm-1": 5, "speed_km_per_s": 1.4, "lifetime_ps": 40, "percent_of_heat": 1.4}, {"branch": 2, "at": "q = (1/5, 0, −1/9)", "equivalent_wavevectors": 2, "frequency_cm-1": 7, "speed_km_per_s": 1.7, "lifetime_ps": 26, "percent_of_heat": 1.3}, {"branch": 1, "at": "q = (1/5, 1/9, −1/9)", "equivalent_wavevectors": 4, "frequency_cm-1": 8, "speed_km_per_s": 1.5, "lifetime_ps": 19, "percent_of_heat": 1.3}, {"branch": 2, "at": "q = (0, 1/9, 1/9)", "equivalent_wavevectors": 4, "frequency_cm-1": 12, "speed_km_per_s": 1.6, "lifetime_ps": 14, "percent_of_heat": 1.1}], "heat_capacity_weighted_anharmonic_linewidth_percent_of_frequency": 6.3, "that_linewidth_without_four_phonon_scattering_percent": 3.7, "cubic_forces_at_classical_thermal_displacements_percent_of_harmonic": 26, "four_phonon_percent_of_heat_carrying_phonons_scattering": 26, "tunnelling_percent_of_conductivity": 28}, "structure": {"cell": {"a": 13.048, "b": 7.252, "c": 7.955, "beta": 114.25}, "sites": [["Fr", "4i", 0.1639, 0, 0.7633], ["Au", "4g", 0, 0.2617, 0], ["Si", "4i", 0.439, 0, 0.6139], ["S", "4i", 0.3816, 0, 0.3156], ["S", "8j", 0.113, 0.2505, 0.3109]], "relaxed_in": "r²SCAN+rVV10", "starting_structure": "a guess, made by putting other elements into another crystal's structure, with its cell estimated from like compounds, by learned potentials and a fit to DFT's volumes"}, "ground_state": {"method": "r²SCAN+rVV10", "program": "dft", "energy_above_hull_meV_per_atom": 0, "magnetic_order": "none"}, "notes_on_the_results": {"notes": ["The direction of the lowest principal value lies 5° from the normal to b and c.", "The conductivity would be 33% higher without four-phonon scattering, and unchanged in the relaxation-time approximation.", "Our own correction for the longest sound waves, which phono3py's mesh samples poorly, gives 7% of the conductivity.", "The grains' walls are taken to scatter every phonon. The conductivity in grains includes 0.12 W/(m K) of tunnelling, which was calculated again with the walls' scattering added to the modes' widths. The values by axis within one grain include tunnelling.", "Tunnelling isn't calculated again for the mean values without four-phonon scattering and with one isotope of each element, but is held at 0.12 W/(m K).", "By the fitted force constants, the lowest optical mode at Γ is 31 cm⁻¹, with 59% of its kinetic energy on Fr, 26% on Au and 12% on S; and the lowest mode of the waves that double the cell, at q = (0, 0, 1/2), is 16 cm⁻¹, moving the atoms mostly along a, with 60% of its kinetic energy on Fr and 31% on S (20% on S2 and 10% on S1). Under 40 cm⁻¹ the fit can be off by tens of cm⁻¹, and can hide a weak instability. A mode can be low because its atoms are heavy, so these shares needn't show which atom is held most loosely.", "At 600 K its phonons are strongly damped. Heat then also shifts their frequencies, which is left out, and can change the value by a third or more.", "A separate calculation of its harmonic spectrum, by frozen waves, found no imaginary mode at its own wavevectors."]}, "run_times": {"this_property": ["Drawing of randomly displaced supercells: 2 s on 4 vCPUs (AMD EPYC).", "r²SCAN+rVV10 single point, 122 runs: from 22 s (36 atoms, 6 k-points) to 5.6 min (60 atoms, 6 k-points) on 16 vCPUs, summing to 3.1 h.", "r²SCAN DFPT permittivity and Born charges with their ground state (12 atoms, 48 k-points, 4×4×4 k-mesh for the field's response in a reduced basis, 576-point k-mesh for the sum of the electric susceptibility): 3.6 min on 16 vCPUs (Intel Xeon).", "phono3py and FourPhonon, phonon Boltzmann transport with three-phonon scattering and randomly sampled four-phonon processes, after a fit of force constants to given forces (12 atoms, 810 three-phonon q-points): 7.2 min on 16 vCPUs (AMD EPYC).", "Together these used 53 vCPU-hours."]}}